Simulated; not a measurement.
{"formula": "CaIn6Ga", "space_group": "P4/mmm", "property": "optical response and colour of a metal", "method": {"name": "r²SCAN", "program": "dft", "known_error": "In our tests on 21 metals, its reflectance near 633 nm missed the measured one by 4 percentage points in the median, but by 19 to 28 in copper, TiN and AuAl₂, and in an earlier test by 38 in VN."}, "notes": ["The spectrum is that of independent particles, without local fields or spin–orbit coupling. The free electrons' damping isn't calculated, but taken as 0.1 eV. The transitions between bands are smeared by 0.1 eV, and their lifetimes, which would smooth peaks and dips, are left out.", "A reflectance is a flat surface's at normal incidence, and the colour is that of its mirror reflection in daylight. They and ε are means over polarisations. The film is free-standing and has that mean ε, and the sunlight is AM1.5G. The sphere is far smaller than the wavelength, and a value for a range is a mean over photon energy.", "The lowest plasmon is taken as the first energy at which ε₁ rises through zero with an ε₂ under 2, or under 5 if that zero is sharp. The strongest peak of energy loss can lie far higher. Over 8 eV ε₁ often grazes zero, so the plasmon can be many eV wide, and another zero could have counted. Its energy hasn't been tested against measurement."], "values": {"unscreened_plasma_energy_of_free_electrons_eV": 6.97, "least_unscreened_plasma_energy_over_polarisations_eV": 6.59, "polarisation_of_plasmon_and_onset": "along c", "lowest_plasmon_eV": 11.45, "interband_onset_eV": null, "reflectance_percent": {"450 nm": 84, "550 nm": 85, "633 nm": 86, "650 nm": 86}, "permittivity_at_633_nm": {"ε1": -35, "ε2": 19}, "interband_ε2": {"0.5 eV": 148, "0.75 eV": 91, "1 eV": 63, "1.25 eV": 62, "1.5 eV": 42, "2 eV": 17, "3 eV": 6.5, "5 eV": 2.3}, "plasmonic_quality_−ε1/ε2_at_633_nm": 1.9, "colour_CIELAB": {"L*": 94, "a*": 1, "b*": 1, "C*": 1}, "sunlight_absorbed_by_an_opaque_piece_percent": 15, "daylight_through_a_10_nm_film_percent": 16, "width_of_hyperbolic_range_eV": 0.0, "absorption_of_a_small_sphere_in_water_um2_per_um3": {"400 to 700 nm": 6.4, "700 to 1350 nm": 1.5}, "mean_interband_ε2_from_800_to_2500_nm": 75}, "structure": {"cell": {"a": 6.864, "c": 4.294}, "sites": [["Ca", "1a", 0, 0, 0], ["In", "2f", 0, 0.5, 0], ["In", "4k", 0.2659, 0.2659, 0.5], ["Ga", "1c", 0.5, 0.5, 0]], "relaxed_in": "r²SCAN", "starting_structure": "a calculated one from the Alexandria database"}, "ground_state": {"method": "r²SCAN", "program": "dft", "energy_above_hull_meV_per_atom": 80, "magnetic_order": "none"}, "notes_on_the_results": {"notes": ["The free electrons' plasma energy is 6.97 eV (6.6 across c and 7.7 along c). The plasmon is given for light polarised along c, where the crystal conducts best. With the transitions between bands, the lowest plasmon lies at 11.45 eV, where that polarisation's ε₁ rises through zero and ε₂, with the free electrons' part, is 0.14.", "For light polarised along c, the ε₂ of the transitions between bands is already over 1 at 0.3 eV, the lowest energy that is looked at, so no onset is given. A clear window, in which it stays under 1 just above the plasmon, is looked for only where the plasmon lies under 5 eV.", "The absorption of a small sphere of it in water has no strong, clear peak between 0.5 and 5 eV, but rises to 121 μm² per μm³ by 5 eV. The sphere's plasmon needs ε₁ near −3.5 and a small ε₂."]}, "run_times": {"this_property": ["r²SCAN single point with independent-particle optics (8 atoms, 300 k-points, 150-point k-mesh for the optics, 115 bands, k·p interpolation between the k-points): 67 s on 4 vCPUs (AMD EPYC)."]}}